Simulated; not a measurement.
{"formula": "Na5HF4", "space_group": "R-3m", "property": "relaxed structure and formation energy", "method": {"name": "r²SCAN", "program": "dft", "known_error": "On oxides and halides in our tests, it missed measured formation enthalpies by 0.07 eV per atom and volumes by 1% on average. Its competing phases and elements may have used any of our builds. Put on one zero, their energies agreed within 0.13 meV per atom in nine of ten, but about one magnetic run in fifty ended in another state."}, "notes": ["A learned potential took the relaxation's first steps, and DFT finished it. No distortion of lower symmetry was looked for, except any that an order of spins or orbitals brings, so the crystal may be unstable against one.", "The hull is built from a list of measured and predicted phases of these elements, in the same method. Most of those were relaxed by a learned potential and then loosely by DFT, which in a few left the potential's cell as it was.", "A label such as Na1 counts that element's sites, in the structure's order.", "The formation energy is relative to bcc Na, H₂ molecules and F₂ molecules.", "Our list of phases has no other structure of this formula, so none was compared.", "The gap in r²SCAN is typically 20 to 30% too narrow, by our tests."], "structure": {"cell": {"a": 3.27, "c": 40.074}, "sites": [["Na", "3a", 0, 0, 0], ["Na", "6c", 0, 0, 0.2014], ["Na", "6c", 0, 0, 0.3992], ["H", "3b", 0, 0, 0.5], ["F", "6c", 0, 0, 0.0988], ["F", "6c", 0, 0, 0.3004]], "relaxed_in": "r²SCAN", "before_relaxation": {"source": "a calculated one from the Alexandria database", "space_group": "R-3m", "cell": {"a": 3.333, "c": 40.816}, "sites": [["Na", "3a", 0, 0, 0], ["Na", "6c", 0, 0, 0.2008], ["Na", "6c", 0, 0, 0.3996], ["H", "3b", 0, 0, 0.5], ["F", "6c", 0, 0, 0.0993], ["F", "6c", 0, 0, 0.3002]]}}, "values": {"formation_energy_eV_per_atom": -2.416, "energy_above_hull_meV_per_atom": 3, "cohesive_energy_eV_per_atom": 3.54, "band_gap_eV": 4.12, "gap_is_direct": false, "least_direct_gap_eV": 5.97, "density_g_per_cm3": 2.58, "volume_Å3_per_atom": 12.37, "magnetic_order": "none", "dimensions_of_bonding": 3, "is_polar": false, "nearest_neighbours_Å": {"Na–F": 2.3, "Na–H": 2.35}, "neighbours": {"Na1": "6 F at 2.30 Å [NaF₆ octahedron]", "Na2": "3 F at 2.31 Å and 3 H at 2.35 Å [NaF₃H₃ octahedron]", "Na3": "6 F at 2.30 Å [NaF₆ octahedron]", "H": "6 Na at 2.35 Å", "F1": "6 Na (3 at 2.30 and 3 at 2.31 Å)", "F2": "6 Na at 2.30 Å"}, "shortest_distances_of_other_pairs_Å": {"Na–Na": 3.25}, "lowest_mixture_of_other_formulas": [{"formula": "NaF", "space_group": "Fm-3m", "share_of_atoms": 0.8, "formation_energy_eV_per_atom": -2.951, "structure_is_from": "the Materials Project"}, {"formula": "NaH", "space_group": "Fm-3m", "share_of_atoms": 0.2, "formation_energy_eV_per_atom": -0.288, "structure_is_from": "the Materials Project"}], "energy_above_that_mixture_meV_per_atom": 3}, "notes_on_the_results": {"notes": ["Through their 6 F, Na1 and Na3 each share edges with 12 Na, and corners with 6 Na (Na–F–Na 180°). Through its 3 H and 3 F, Na2 shares edges with 12 Na, and corners with 6 Na (Na–F/H–Na 180°).", "The relaxed crystal is itself among the listed phases, one from Alexandria.", "No moments survive from a start with parallel spins.", "The band gap is indirect, from a point near k = (0.33, 0.33, 0) to the zone-boundary point k = (0, 0, 1.5). The least direct gap lies at the zone-boundary point k = (0, 0.5, 1). Here k is in the reciprocal axes of the conventional cell."]}, "run_times": {"relaxation_and_ground_state": ["The learned potential PET-MAD, first guess at the structure, which DFT may not use (10 atoms): 16 s on 4 vCPUs (AMD EPYC).", "r²SCAN single point, 2 runs (10 atoms): 6 s (100 k-points, spin-polarised) and 7 s (361 k-points) on 4 vCPUs (Intel Xeon).", "r²SCAN relaxation (10 atoms, 100 k-points, 4 steps): 8 s on 4 vCPUs (Intel Xeon).", "r²SCAN single point with band energies, 3 runs (10 atoms, 100 k-points): from 7 s (bands at 57 k-points) to 10 s (bands at 39 k-points) on 4 vCPUs (Intel Xeon), summing to 24 s.", "Together these used 4.1 vCPU-minutes."]}}